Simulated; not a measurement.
{"what": "the Ta 4f, Hf 4f and N 1s XPS lines at a defect", "defect": "H in place of O", "place": "1.9 Å from the electrode's outer plane at interface 1", "stack": "amorphous HfO₂ between TaN(001) electrodes with 4.8 more O per nm²", "series": ["XPS lines: Impurities in place of O at interface 1, in a stack of amorphous HfO₂ between TaN(001) electrodes with 4.8 more O per nm², by the element", "XPS lines: H in place of O at the interface, for amorphous HfO₂ between electrodes, by the electrode"], "model": "The clean cell has 313 atoms and an area of 126 Å², with sides of 11.2 and 11.2 Å. It repeats the electrode and the oxide with no vacuum, so it's a shorted capacitor with two interfaces, whose outer planes of metal are 19.8 Å apart. The electrode is 5 atomic planes of stoichiometric rock-salt TaN(001). It has r²SCAN's lattice. The oxide has 6 O atoms beyond its formula for each interface. So thin a glass lies partly in layers along the electrodes. The learned potential PET-MAD melted the oxide and cooled it over 19 ps to its bulk's density, with springs that kept the electrode whole and the layers from mixing. r²SCAN took the lowest of 3 such stacks, tried 14 local disturbances on it (none of the last round lowered it by over 0.06 eV), and relaxed its atoms and period. It is one model, and a real interface has many structures. A barrier comes from a straight line through the oxide's inner potentials, extended towards the metal, though in a glass they can bend. ", "method": "XPS binding energies by ΔSCF in VASP 6.6.1, with plane waves to 420 eV and PAW potentials, in the meta-GGA r²SCAN, the meta-GGA LAK and the GGA PBEsol, each self-consistent. A binding energy is the total energy with one core electron taken from one atom, less the ground state's, with the atoms held. The valence electrons relax about the hole. The hole is spherical and has no spin, and the other core electrons are frozen, so there are no multiplets, spin–orbit splittings, satellites or widths. The structures were relaxed beforehand in our DFT code's r²SCAN. The runs have the one k-point (¼, ¼, 0), 0.2 eV of Gaussian smearing and no spin. The electron goes to the Fermi level, so the cell stays neutral. The hole's periodic images are removed by this study's own model of a Gaussian charge between grounded plates, with the oxide's calculated optical permittivity. The metal's electrons screen the hole, partly on its own atom, whose gain is counted in the bands within about 1 eV of the Fermi level. Holes are made only in the metal and within about 5.5 Å of it, since in so small a cell a further one and its images can pull the oxide's conduction band down to the Fermi level. The defect has the lowest form that a search found near its site, from starts that were built by rule or proposed by learned potentials. It's named as it was built, and its bonds show what it became. Only a few of the added and near atoms have a hole. Most near ones were picked for a bond to an added atom or for the largest change of their potential in our DFT code, so they aren't typical. The Fermi level sets its charge. Its own images are removed by that model too, with the static permittivity and a charge that is fitted to the far atoms' levels. The PAW files are H, Hf_sv_GW, N, O and Ta_sv_GW. Where mixing didn't settle, a run went on by direct minimisation, and any error from FEXCP is that first try's.", "known_errors": "Against measurements, this study's HSE06 values (r²SCAN's at metals) were off on average by 0.32 eV (28.4%) in 55 shifts of atoms at interfaces or defects (with the right sign in 50 of the 51 of 0.3 eV or more), 0.33 eV (12.1%) in 16 shifts between layers (with the right sign in 16 of the 16 of 0.3 eV or more) and 0.42 eV (42% of a typical shift of 1 eV) in 38 lines counted from another element's or from a metal's Fermi level. Our marks are 25% with nine right signs in ten for each of the first two groups, and 0.5 eV for the third. By those, the first misses. Without GeO₂'s values, whose miss led us to change Ge's PAW file, the first group was 0.29 eV (26.6%) off, and the first misses. 49 more measured values have no calculated one. A measured peak's assignment to a bonding is itself often inferred, and some were measured on another shell, as Ga's and Ge's 3d. As a test of the frozen core, HSE06's shifts between gas molecules were set against all-electron ΔSCF in PySCF: Ta 4f was, in one shift, 0.02 eV (1%) too small; Hf 4f was, on average over 3 shifts, 0.29 eV (21%) too large; N 1s was, on average over 5 shifts, 0.07 eV (2%) off. The oxide's binding energies include this model's interface dipole, and are probably too high: against 18 measurements, such stacks' barriers for electrons in our DFT code's HSE06 were 0.8 eV off on average (25%) with oxidised interfaces and 1.3 eV (42%) with stoichiometric ones, mostly too low. In r²SCAN, in two stacks on Ru, a 4 × 4 mesh of k-points lowered the metal's line by 0.12 to 0.13 eV, which can be most of a metal atom's shift, and six of the oxide's by up to 0.06 eV (6% of a shift of 1 eV). In four stacks, twice the area moved eight of the oxide's lines by −0.07 to +0.12 eV. It raised most those whose hole draws part of an electron into the oxide, as happens where the barrier is low. ", "notes": ["With the defect, H314 lies 2.6 Å from the site of O263, on which it was put; the added H314 has taken the site of O243, which has moved by 2.7 Å; O243 has moved onto the site of O263; 8 bonds beyond the defect's own atoms have formed or broken, so the changes include a rearrangement of the stack.", "No value is given where the hole and its periodic images pull an empty level of the oxide down to the Fermi level, and so draw electrons from the metal, which sudden photoemission need not do. That is so in r²SCAN, LAK and PBEsol for Hf223 in the clean stack, Hf252 in the clean stack and Hf275 in the clean stack.", "A hole within 3.5 Å of the metal can take much of an electron from it. Its value is then that of this well-screened state, which lies up to about 1 eV under the poorly screened one, may hold only part of the line's intensity, and doesn't count in a mean line. That is so in r²SCAN and LAK for Hf189 in the clean stack."], "conventions": "A shift is positive where the binding energy is higher, and counts from a layer's mean line in the clean stack: Ta 4f and N 1s from that of the electrode and Hf 4f from that of the amorphous HfO₂. A mean line is that of the layer's regular inner atoms, with their mean initial state and the mean screening of up to three of them. In the oxide they are those 3 to 5.5 Å from the metal, which screens them more than it would a thick film, and so unevenly that this zero is uncertain by a few tenths of an eV. A shift's initial-state part is that of the core's Kohn–Sham level in the ground state, and its final-state part is the rest, which comes from how the hole is screened. Each binding energy is calculated as a difference from the same line in a gas, and put on an absolute scale by the measured N 1s at 405.56 eV in NH₃ (as given in Huang, J. Chem. Theory Comput., 20, 7990, 2024). A shift uses no measured value. Bader charges are our DFT code's, in r²SCAN, without the hole. Atoms keep their numbers in the clean stack. A depth counts from the plane that divides two layers, which an interface's own atoms can lie on either side of. Added atoms follow the last. A change is an atom's binding energy with the defect, less its own in the clean stack. Places in Å count from the defect's centre, with z across the layers.", "mean_lines_of_the_clean_stack": [{"line": "Ta 4f", "layer": "electrode", "inner_atoms": 13, "of_which_a_hole_counts_in_the_mean": 1, "shift_eV": "the zero", "Ta 4f binding energy from the Fermi level, less that of gaseous TaF₅ from the vacuum, eV": {"r²SCAN": -11.86, "LAK": -11.78, "PBEsol": -11.39}, "standard_deviation_of_their_initial_state_shifts_in_PBEsol_eV": 0.17}, {"line": "N 1s", "layer": "electrode", "inner_atoms": 13, "of_which_a_hole_counts_in_the_mean": 1, "shift_eV": "the zero", "N 1s binding energy from the Fermi level, eV": {"r²SCAN": 398.02, "LAK": 397.97, "PBEsol": 398.3}, "standard_deviation_of_their_initial_state_shifts_in_PBEsol_eV": 0.13}, {"line": "Hf 4f", "layer": "amorphous HfO₂", "inner_atoms": 18, "of_which_a_hole_counts_in_the_mean": 0, "shift_eV": "the zero", "standard_deviation_of_their_initial_state_shifts_in_PBEsol_eV": 0.24}], "the_same_atoms_in_the_clean_stack": [{"atom": "Ta116", "place": "0.4 Å outside the electrode's outer plane at interface 1", "bonds_angstrom": {"O243": 1.974, "O302": 2.091, "N122": 2.129, "N111": 2.234, "N82": 2.305, "N112": 2.364, "N106": 2.438}, "bader_charge": 2.48, "Ta 4f shift, eV": {"r²SCAN": 1.15, "LAK": 1.18, "PBEsol": 1.02}, "parts_of_PBEsol's_shift_eV": {"initial_state": 0.99, "final_state": 0.03}, "Ta 4f binding energy from the Fermi level, less that of gaseous TaF₅ from the vacuum, eV": {"r²SCAN": -10.71, "LAK": -10.6, "PBEsol": -10.37}}, {"atom": "Ta126", "place": "in the electrode's outer plane at interface 1", "bonds_angstrom": {"O263": 2.067, "N115": 2.09, "N114": 2.148, "N122": 2.199, "N92": 2.336, "N106": 2.338}, "bader_charge": 2.12, "Ta 4f shift, eV": {"r²SCAN": 0.15, "LAK": 0.15, "PBEsol": 0.09}, "parts_of_PBEsol's_shift_eV": {"initial_state": 0.08, "final_state": 0.01}, "Ta 4f binding energy from the Fermi level, less that of gaseous TaF₅ from the vacuum, eV": {"r²SCAN": -11.71, "LAK": -11.63, "PBEsol": -11.3}}, {"atom": "Hf189", "place": "2.9 Å into the amorphous HfO₂ from the electrode's outer plane at interface 1", "bonds_angstrom": {"O138": 2.085, "O272": 2.107, "O263": 2.131, "O288": 2.168, "O302": 2.216, "O307": 2.235, "O243": 2.322}, "bader_charge": 2.72, "Hf 4f binding energy from the Fermi level, less that of gaseous HfF₄ from the vacuum, eV": {"r²SCAN": -8.29, "LAK": -8.11, "PBEsol": -8.32}, "its_gain_of_electrons_with_the_hole_in_r²SCAN": 0.36}, {"atom": "N122", "place": "in the electrode's outer plane at interface 1", "bonds_angstrom": {"Ta116": 2.129, "Ta102": 2.147, "Ta126": 2.199, "Ta125": 2.199, "Ta129": 2.739}, "bader_charge": -1.75, "N 1s shift, eV": {"r²SCAN": -0.86, "LAK": -0.87, "PBEsol": -0.86}, "parts_of_PBEsol's_shift_eV": {"initial_state": -0.82, "final_state": -0.04}, "N 1s binding energy from the Fermi level, eV": {"r²SCAN": 397.17, "LAK": 397.1, "PBEsol": 397.44}}], "with_the_defect": [{"place": "1.9 Å into the amorphous HfO₂ from the electrode's outer plane at interface 1", "new_bonds_angstrom": {"Ta116–H314": 1.88, "N122–Hf189": 2.51, "Ta126–O243": 2.08, "Hf173–H314": 2.03, "Hf223–O302": 2.1, "O243–Hf270": 2.12, "Hf292–O307": 2.41}, "broken_bonds_angstrom": {"Ta116–O243": 3.58, "Ta129–O302": 2.99, "Hf173–O243": 3.74}, "atoms_with_a_hole": [{"atom": "Ta116", "which": "bonded to the added H", "place": "0.4 Å outside the electrode's outer plane at interface 1", "bonds_angstrom": {"H314": 1.88, "O302": 2.065, "N122": 2.113, "N106": 2.264, "N82": 2.347, "N111": 2.358, "N112": 2.404}, "bader_charge": 2.21, "Ta 4f shift, eV": {"r²SCAN": 0.63, "LAK": 0.65, "PBEsol": 0.54}, "parts_of_PBEsol's_shift_eV": {"initial_state": 0.52, "final_state": 0.02}, "Ta 4f binding energy from the Fermi level, less that of gaseous TaF₅ from the vacuum, eV": {"r²SCAN": -11.22, "LAK": -11.13, "PBEsol": -10.85}, "change_eV": {"r²SCAN": -0.52, "LAK": -0.53, "PBEsol": -0.48}, "parts_of_PBEsol's_change_eV": {"initial_state": -0.48, "final_state": 0.0}}, {"atom": "Ta126", "which": "2.9 Å from the defect's centre", "place": "in the electrode's outer plane at interface 1", "bonds_angstrom": {"O243": 2.081, "N115": 2.235, "N106": 2.248, "N114": 2.261, "N122": 2.336, "N92": 2.394, "Ta102": 2.747}, "bader_charge": 1.82, "Ta 4f shift, eV": {"r²SCAN": -0.11, "LAK": -0.11, "PBEsol": -0.11}, "parts_of_PBEsol's_shift_eV": {"initial_state": -0.18, "final_state": 0.07}, "Ta 4f binding energy from the Fermi level, less that of gaseous TaF₅ from the vacuum, eV": {"r²SCAN": -11.97, "LAK": -11.89, "PBEsol": -11.5}, "change_eV": {"r²SCAN": -0.26, "LAK": -0.26, "PBEsol": -0.21}, "parts_of_PBEsol's_change_eV": {"initial_state": -0.27, "final_state": 0.06}}, {"atom": "Hf189", "which": "2.6 Å from the defect's centre", "place": "2.9 Å into the amorphous HfO₂ from the electrode's outer plane at interface 1", "bonds_angstrom": {"O272": 2.061, "O138": 2.083, "O243": 2.113, "O288": 2.19, "O307": 2.351, "O302": 2.364, "N122": 2.506}, "bader_charge": 2.69, "Hf 4f binding energy from the Fermi level, less that of gaseous HfF₄ from the vacuum, eV": {"r²SCAN": -8.13, "LAK": -7.95, "PBEsol": -8.17}, "its_gain_of_electrons_with_the_hole_in_r²SCAN": 0.33, "change_eV": {"r²SCAN": 0.16, "LAK": 0.15, "PBEsol": 0.15}, "parts_of_PBEsol's_change_eV": {"initial_state": 0.21, "final_state": -0.06}}, {"atom": "N122", "which": "3.0 Å from the defect's centre", "place": "0.4 Å outside the electrode's outer plane at interface 1", "bonds_angstrom": {"Ta116": 2.113, "Ta125": 2.117, "Ta129": 2.311, "Ta102": 2.324, "Ta126": 2.336, "Hf189": 2.506}, "bader_charge": -1.77, "N 1s shift, eV": {"r²SCAN": -0.26, "LAK": -0.26, "PBEsol": -0.27}, "parts_of_PBEsol's_shift_eV": {"initial_state": -0.25, "final_state": -0.02}, "N 1s binding energy from the Fermi level, eV": {"r²SCAN": 397.77, "LAK": 397.71, "PBEsol": 398.03}, "change_eV": {"r²SCAN": 0.6, "LAK": 0.61, "PBEsol": 0.59}, "parts_of_PBEsol's_change_eV": {"initial_state": 0.57, "final_state": 0.02}}], "near_atoms_angstrom": {"H314": [0.0, 0.0, 0.0], "Ta116": [0.26, -1.14, -1.47], "Hf173": [-1.11, 0.5, 1.63], "O302": [0.62, -2.07, 0.34], "N106": [-0.34, 0.99, -1.99], "O217": [-2.49, 0.1, 0.0], "O138": [0.82, -0.31, 2.39], "O176": [-1.07, 2.31, 0.54], "O243": [2.24, 1.33, 0.19], "Hf189": [2.36, -0.61, 1.01], "Ta126": [1.9, 1.19, -1.86], "N122": [2.37, -1.06, -1.46], "O198": [-1.79, -1.44, 2.07], "Ta117": [-2.48, 0.39, -1.99], "O197": [0.79, 2.22, 2.34], "Ta109": [-0.76, 2.99, -1.23], "N112": [-2.0, -1.69, -2.09]}, "PBEsol's initial-state changes of the near atoms' lines, with no hole, eV": {"Ta116 4f": -0.48, "Hf173 4f": 0.19, "O302 1s": -0.33, "N106 1s": 0.04, "O217 1s": 0.02, "O138 1s": 0.12, "O176 1s": -0.01, "O243 1s": -0.14, "Hf189 4f": 0.21, "Ta126 4f": -0.27, "N122 1s": 0.57, "O198 1s": -0.07, "Ta117 4f": -0.17, "O197 1s": -0.09, "Ta109 4f": 0.03, "N112 1s": -0.11}}], "agreement_of_the_functionals_on_the_changes": {"margin": 0.1, "all methods": {"on_each_atom's_sign": {"agree": 4, "disagree": 0}, "on_each_pair's_order": {"agree": 6, "disagree": 0}}, "LAK against r²SCAN": {"on_each_atom's_sign": {"agree": 4, "disagree": 0}, "on_each_pair's_order": {"agree": 6, "disagree": 0}, "mean_difference": -0.0025, "mean_absolute_difference_as_percent_of_the_mean_size": 1.9, "mean_absolute_difference_in_changes_between_atoms_as_percent_of_their_mean_size": 1.9}, "PBEsol against r²SCAN": {"on_each_atom's_sign": {"agree": 4, "disagree": 0}, "on_each_pair's_order": {"agree": 6, "disagree": 0}, "mean_difference": 0.0175, "mean_absolute_difference_as_percent_of_the_mean_size": 7.1, "mean_absolute_difference_in_changes_between_atoms_as_percent_of_their_mean_size": 6.1}}, "median minutes for one hole on 32 CPUs, with each functional starting from the last one's orbitals": {"PBEsol": 13.7, "r²SCAN": 20.1, "LAK": 16.2}, "run_times": ["single points of the ground state in VASP, in PBEsol, then r²SCAN, then LAK, 2 runs (313 atoms): 2,441 to 2,775 s each on 32 vCPUs (AMD EPYC).", "single points with a core hole in VASP, in PBEsol, then r²SCAN, then LAK, 13 runs (313 atoms): 1,383 to 5,182 s each on 32 vCPUs (AMD EPYC, Intel Xeon)."]}